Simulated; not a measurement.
{"formula": "CaVSeO6", "space_group": "P-31c", "property": "refractive index and optical absorption", "method": {"name": "r²SCAN by independent particles, moved to HSE06's gap, without excitons, local fields, phonons or spin–orbit coupling", "program": "dft", "known_error": "We have no test on magnets, and in our tests on 54 other crystals with direct gaps over 1.2 eV, it missed the refractive index measured below the gap by 3% on average."}, "notes": ["The onsets share the error of HSE06's gap. In our tests on seven magnetic oxides of Ti or V, HSE06's gap was 0.9 to 2.2 eV wider than the measured one.", "The remaining notes are on the crystal's structure and ground state.", "r²SCAN can choose the wrong magnetic order, or give one to a crystal that really has none."], "caution": "Some of these results are doubtful; see the notes after them.", "values": {"refractive_index_at_long_wavelengths": 2.04, "electronic_permittivity": 4.17, "refractive_index_at_589_nm": 2.13, "refractive_index_at_589_nm_by_polarisation": {"across c": 2.22, "along c": 1.93}, "birefringence_at_long_wavelengths": 0.227, "birefringence_at_589_nm": 0.301, "abbe_number": 11, "onset_of_direct_absorption_at_1_per_μm_eV": 2.83, "onset_above_band_gap_eV": 0.01, "onset_of_direct_absorption_at_10_per_μm_eV": 3.08, "direct_absorption_at_589_nm_per_μm": 0, "efficiency_of_an_ideal_solar_cell_0.5_μm_thick_by_direct_absorption_percent": 6.5}, "structure": {"cell": {"a": 4.958, "c": 9.994}, "sites": [["Ca", "2b", 0, 0, 0], ["V", "2c", "1/3", "2/3", 0.25], ["Se", "2d", "2/3", "1/3", 0.25], ["O", "12i", 0.0164, 0.3907, 0.6464]], "relaxed_in": "r²SCAN", "starting_structure": "a calculated one from the Alexandria database"}, "ground_state": {"method": "r²SCAN", "program": "dft", "energy_above_hull_meV_per_atom": 140, "magnetic_order": "antiferromagnetic"}, "notes_on_the_results": {"notes": ["Every transition is moved up by 2.02 eV, which makes the least direct gap 2.83 eV, as in HSE06. That is also its band gap, to within 0.02 eV.", "The transition across r²SCAN's least direct gap is weak: its Kane energy 2|p|²/m is 0.02 eV, as a mean over polarisations (0.03 across c and 0.00 along c). That is summed over the 2 transitions within about 0.03 eV of the lowest. No transition at that point up to 3.0 eV higher has a mean Kane energy of 1 eV.", "Some polarisation reaches 1 per μm at 2.83 eV, and at 3.05 eV all of them do, a spread of 0.22 eV. By axis, it is first reached at 2.83 eV across c and 3.05 eV along c.", "Up to 10 eV, the mean ε₂, smoothed by 0.1 eV, has 5 peaks, of which the lowest in energy and the most prominent are 1.4 at 3.1 eV, 2.1 at 4.2 eV, 3.6 at 6.0 eV and 5.3 at 8.6 eV.", "Sunlight (AM1.5G) offers 2.9 mA/cm² above the band gap of 2.82 eV, of which a film 500 nm thick on a mirror, with no reflection at its front, absorbs 2.8. With only the radiative loss of a perfect absorber with that gap, a film's efficiency would be 6.5%. That is as uncertain as the absorption near the edge.", "The shift exceeds the gap that it corrects, so the strength of the absorption near the edge is uncertain. Where that absorption is strong, the index is uncertain too, even at long wavelengths. In a magnet one shift for all transitions is crude, and those within an ion's own shell, which colour many such crystals, are missing. Its magnetic order, with its orbitals, has less symmetry than the given structure, and so adds to any difference between polarisations. Domains, or warmth, would average that part out.", "The order of its spins splits polarisations that the given structure makes alike, so the spread of the onsets is unsure, and the birefringence may owe something to that order.", "The remaining notes are on the crystal's structure and ground state.", "In its magnetic order, a distortion strains the crystal by up to 0.2%, which is averaged out in the structure that is given.", "Without a U, the gap in r²SCAN of a compound with moments on an open d shell can be several times too narrow."]}, "run_times": {"this_property": ["HSE06 single point with band energies (36 atoms, 18 k-points, bands at 7 k-points, spin-polarised): 1.7 min on 16 vCPUs (AMD EPYC).", "r²SCAN single point with independent-particle optics (36 atoms, 128 k-points, 287 bands, k·p interpolation between the k-points, spin-polarised): 3.6 min on 16 vCPUs (AMD EPYC).", "r²SCAN single point with independent-particle optics (36 atoms, 128 k-points, 1 k-point for the optics, 85 empty bands, spin-polarised): 1.8 min on 16 vCPUs (AMD EPYC).", "Together these used 1.9 vCPU-hours."]}}